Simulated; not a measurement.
{"formula": "K2Ti(O2)F4·H2O", "space_group": "P2_1/c", "property": "a calculation that gave no result", "of": {"calculation": "Bader's analysis"}, "method": {"name": "Bader's analysis, for the crystal as relaxed in r²SCAN", "program": "dft"}, "notes": ["The remaining notes are on the crystal's structure and ground state.", "In a wide-gap oxide of Ti, V, Nb, Ta, Mo or W, the gap in r²SCAN is typically 0 to 15% below the measured edge of absorption, by our tests."], "structure": {"cell": {"a": 5.976, "b": 14.224, "c": 8.445, "beta": 119.38}, "sites": [["K", "4e", 0.1932, 0.2124, 0.2887], ["K", "4e", 0.2367, 0.589, 0.7948], ["Ti", "4e", 0.4345, 0.598, 0.3664], ["O", "4e", 0.1634, 0.1318, 0.5924], ["O", "4e", 0.3319, 0.7181, 0.265], ["O", "4e", 0.3369, 0.7089, 0.4383], ["H", "4e", 0.0553, 0.0931, 0.4876], ["H", "4e", 0.2671, 0.0882, 0.6893], ["F", "4e", 0.0944, 0.5474, 0.2383], ["F", "4e", 0.2116, 0.1251, -0.0007], ["F", "4e", 0.4586, 0.5473, 0.5996], ["F", "4e", 0.4734, 0.5731, 0.1553]], "relaxed_in": "r²SCAN", "starting_structure": "a measured one from the Crystallography Open Database"}, "ground_state": {"method": "r²SCAN", "program": "dft", "energy_above_hull_meV_per_atom": 66, "magnetic_order": "none"}, "notes_on_the_results": {"notes": ["The DFT code has no result, since this run didn't finish."]}, "run_times": {"this_calculation": ["r²SCAN single point with Bader charges, stopped by an error, 3 runs (48 atoms, 72 k-points): 2.1 to 4.4 min each on 16 vCPUs (AMD EPYC), summing to 9.0 min."]}}